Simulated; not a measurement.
{"formula": "NaAgBrCl", "space_group": "P-6m2", "property": "relaxed structure and formation energy", "method": {"name": "r²SCAN+rVV10", "program": "dft"}, "notes": ["The hull is built from a list of measured and predicted phases of these elements, in the same method. Most of those were relaxed by a learned potential and then loosely by DFT, which in a few left the potential's cell as it was.", "In our tests the cohesive energies of 22 transition metals missed by 0.4 eV per atom on average, and a compound carries its elements' errors in proportion.", "The formation energy is relative to bcc Na, fcc Ag, solid Br₂ and Cl₂ molecules.", "Our list of phases has no other structure of this formula, so none was compared.", "r²SCAN+rVV10 puts Cu's and Ag's filled d levels too high, so such a compound's gap is typically 1 to 2 eV too narrow, and can close."], "values": {"formation_energy_eV_per_atom": -1.194, "energy_above_hull_meV_per_atom": 98, "cohesive_energy_eV_per_atom": 2.97, "band_gap_eV": 2.11, "gap_is_direct": false, "least_direct_gap_eV": 2.23, "density_g_per_cm3": 3.74, "volume_Å3_per_atom": 27.36, "magnetic_order": "none", "dimensions_of_bonding": 3, "is_polar": false, "nearest_neighbours_Å": {"Ag–Br": 2.69, "Na–Cl": 2.69}, "neighbours": {"Na": "3 Cl at 2.69 Å and 2 Br at 2.90 Å [NaCl₃Br₂ trigonal bipyramid]", "Ag": "3 Br at 2.69 Å and 2 Cl at 2.90 Å [AgBr₃Cl₂ trigonal bipyramid]", "Br": "3 Ag at 2.69 Å and 2 Na at 2.90 Å", "Cl": "3 Na at 2.69 Å and 2 Ag at 2.90 Å"}, "shortest_distances_of_other_pairs_Å": {"Na–Ag": 3.96}, "lowest_mixture_of_other_formulas": [{"formula": "AgBr", "space_group": "Fm-3m", "share_of_atoms": 0.5, "formation_energy_eV_per_atom": -0.436, "structure_is_from": "the Materials Project"}, {"formula": "NaCl", "space_group": "Fm-3m", "share_of_atoms": 0.5, "formation_energy_eV_per_atom": -2.147, "structure_is_from": "the Materials Project"}], "energy_above_that_mixture_meV_per_atom": 98}, "structure": {"cell": {"a": 4.666, "c": 5.805}, "sites": [["Na", "1a", 0, 0, 0], ["Ag", "1d", "1/3", "2/3", 0.5], ["Br", "1b", 0, 0, 0.5], ["Cl", "1c", "1/3", "2/3", 0]], "relaxed_in": "r²SCAN+rVV10", "before_relaxation": {"source": "a calculated one, made by putting other elements into a structure from the Materials Project or the Crystallography Open Database and relaxing it with the learned potential PET-OMat", "space_group": "P3m1", "cell": {"a": 4.489, "c": 7.167}, "sites": [["Na", "1a", 0, 0, 0], ["Ag", "1b", "1/3", "2/3", 0.4674], ["Br", "1a", 0, 0, 0.5889], ["Cl", "1b", "1/3", "2/3", 0.1005]]}}, "notes_on_the_results": {"notes": ["DFT reaches this structure both by itself and after a learned potential has taken the relaxation's first steps. No distortion of lower symmetry was looked for, except any that an order of spins or orbitals brings, so the crystal may be unstable against one.", "The crystal's relaxation began in space group P3m1 with 4 atoms in the primitive cell, and ended within 0.03 Å of the higher symmetry of space group P-6m2.", "Through its 2 Br and 3 Cl, Na shares edges with 6 Ag, and corners with 8 Na (Na–Cl/Br–Na 120 to 180°). Through its 3 Br and 2 Cl, Ag shares edges with 6 Na, and corners with 8 Ag (Ag–Br/Cl–Ag 120 to 180°).", "No moments survive from a start with parallel spins.", "The band gap is indirect, from H to Γ. The least direct gap lies at Γ."], "on_the_method": {"known_error": "On compounds with a large volume per atom in our tests, it missed measured formation enthalpies by 0.06 eV per atom and volumes by 1.7% on average. Its competing phases and elements may have used any of our builds. Put on one zero, their energies agreed within 0.13 meV per atom in nine of ten, but about one magnetic run in fifty ended in another state."}}, "run_times": {"relaxation_and_ground_state": ["The learned potential PET-MAD, first guess at the structure, which DFT may not use (4 atoms): 14 s on 4 vCPUs (Intel Xeon).", "r²SCAN+rVV10 single point, 2 runs (4 atoms, 100 k-points, spin-polarised): 10 to 11 s each on 4 vCPUs (Intel Xeon).", "r²SCAN+rVV10 relaxation, 4 runs (4 atoms): from 11 s (72 k-points, 2 steps) to 24 s (448 k-points, 3 steps) on 4 vCPUs (Intel Xeon), summing to 69 s.", "r²SCAN+rVV10 single point with band energies, 3 runs (4 atoms, 100 k-points): from 4 s (bands at 9 k-points) to 18 s (bands at 85 k-points) on 4 vCPUs (Intel Xeon), summing to 31 s.", "Together these used 9.0 vCPU-minutes."]}}